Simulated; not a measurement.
{"formula": "Ti8Bi2Te", "space_group": "C2/m", "property": "magnetic ground state among collinear orders", "method": {"name": "r²SCAN", "program": "dft", "known_error": "On metals with no moment on V to Ni or in an f shell in our tests, it told rightly whether a magnet has a net moment or is an antiferromagnet in 4 of 7, gave moments to 7 of 18 that have no magnetic order, and made weak magnets' moments several times too large. Its competing phases and elements may have used any of our builds. Put on one zero, their energies agreed within 0.13 meV per atom in nine of ten, but about one magnetic run in fifty ended in another state."}, "notes": ["The moments are spins alone, and a site's is that within a sphere whose radius is about 0.4 of its atom's shortest bond.", "A label such as Ti1 counts that element's sites, in the structure's order.", "The values with spin–orbit coupling rest on a further run, with no atom moved and the spins started along c. All the others leave it out.", "The polarisation is averaged over about 0.1 eV.", "r²SCAN can give a metal moments that are too large, or that the real one lacks, and can choose the wrong order."], "caution": "Some of these results are doubtful; see the notes after them.", "structure": {"cell": {"a": 16.151, "b": 4.854, "c": 5.292, "beta": 94.7}, "sites": [["Ti", "4i", 0.0875, 0, 0.5297], ["Ti", "4i", 0.1715, 0, 0.1051], ["Ti", "4i", 0.2645, 0, 0.6596], ["Ti", "4i", 0.453, 0, 0.739], ["Bi", "4i", 0.3514, 0, 0.2068], ["Te", "2a", 0, 0, 0]], "relaxed_in": "r²SCAN", "starting_structure": "a calculated one from the Alexandria database"}, "values": {"magnetic_order": "ferrimagnetic", "kind_of_order_is_decided_in_this_method": true, "net_moment_μB_per_formula_unit": 1.82, "magnetisation_T": 0.1, "site_moments_μB": {"Ti1": [0.55, -0.47], "Ti2": [1.02, -1.02], "Ti3": [0.95, 0.16], "Ti4": [0.64, -0.36]}, "spin_polarisation_at_fermi_level_percent": 11, "with_spin_orbit": {"sizes_of_spin_moments_μB": {"Ti": {"from": 0.16, "to": 1.04}}, "net_spin_moment_μB_per_formula_unit": 1.83}, "without_it_on_the_same_k_points": {"sizes_of_spin_moments_μB": {"Ti": {"from": 0.16, "to": 1.03}}, "net_spin_moment_μB_per_formula_unit": 1.82}, "list_of_orders": [{"order": "spins opposed in none of the Ti1–Ti2 pairs at 2.75 Å, none of the Ti1–Ti1 pairs at 2.80 Å, none of the Ti2–Ti3 pairs at 2.84 Å, all of the Ti1–Ti4 pairs at 2.87 Å, all of the Ti2–Ti2 pairs at 5.57 Å, all of the Ti4–Ti4 pairs at 5.74 Å and all of the Ti1–Ti1 pairs at 5.87 Å", "energy_meV_per_magnetic_atom": -15.4}, {"order": "spins opposed in all of the Ti1–Ti2 pairs at 2.75 Å, all of the Ti1–Ti1 pairs at 2.80 Å, all of the Ti2–Ti3 pairs at 2.84 Å, none of the Ti1–Ti4 pairs at 2.87 Å, all of the Ti2–Ti2 pairs at 5.57 Å and all of the Ti1–Ti1 pairs at 5.87 Å (0.4 to 1.0 μB on only 3/4 of the Ti)", "energy_meV_per_magnetic_atom": -14.9}, {"order": "spins opposed in all of the Ti2–Ti3 pairs at 2.84 Å, none of the Ti2–Ti2 pairs at 5.57 Å and none of the Ti4–Ti4 pairs at 5.74 Å (0.4 to 0.8 μB on only 3/4 of the Ti)", "energy_meV_per_magnetic_atom": -10.4}, {"order": "parallel spins (0.6 μB on only 3/4 of the Ti)", "energy_meV_per_magnetic_atom": 0}]}, "ground_state": {"method": "r²SCAN", "program": "dft", "energy_above_hull_meV_per_atom": 79}, "notes_on_the_results": {"notes": ["By their coarse meshes of k-points, the list's energies can be several meV off.", "Spins are opposed in all of the Ti1–Ti2 pairs at 2.72 Å and in none of the Ti1–Ti4 pairs at 2.86 Å. The pairs that Te bridges at over 140° are Ti–Te–Ti at 5.56 to 6.07 Å (180°), all opposed.", "This is the lowest state found from 44 collinear starts. The list's distances and energies, per magnetic atom, are from rougher runs with fewer k-points, on the structure relaxed from parallel spins. The order that ends lowest has all of Ti1–Ti2 at 2.75 Å, all of Ti1–Ti1 at 2.80 Å, half of Ti2–Ti3 at 2.84 Å, none of Ti1–Ti4 at 2.87 Å, all of Ti2–Ti2 at 5.57 Å, all of Ti4–Ti4 at 5.74 Å and all of Ti1–Ti1 at 5.87 Å opposed. With the two compared states relaxed and with the full k-points, this state lies 23 meV per magnetic atom below parallel spins. The order that is lowest in the list ends 4.6 meV per magnetic atom above this one. The list leaves out further states, from −9.4 up. The atoms that count as magnetic here are 5/8 of the Ti.", "In its magnetic order, a distortion shifts atoms by up to 0.03 Å, which is averaged out in the structure that is given."]}}